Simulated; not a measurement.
{"formula": "SrHf4N6", "space_group": "Cmcm", "property": "spin–orbit splittings at the band edges", "method": {"name": "r²SCAN with spin–orbit coupling", "program": "dft", "known_error": "In our tests on 11 semiconductors with no atom heavier than tellurium, r²SCAN's split-off energies were typically 5% under the measured ones (in Carrier and Wei, arXiv:cond-mat/0403409), while its gaps are usually too narrow, and its spin splittings have had only one test against measurement (Sakano et al., arXiv:1205.3005)."}, "notes": ["The bands, and so the gap, were made self-consistent with spin–orbit coupling, with no atom moved.", "The crystal has an inversion, which with time reversal keeps every level twofold, so no band's spins are split.", "Coordinates of k are in the reciprocal axes of the conventional cell."], "structure": {"cell": {"a": 3.204, "b": 10.674, "c": 16.805}, "sites": [["Sr", "4c", 0, 0.1514, 0.25], ["Hf", "8f", 0, 0.1025, 0.6387], ["Hf", "8f", 0, 0.3687, 0.547], ["N", "4a", 0, 0, 0], ["N", "4c", 0, 0.8301, 0.25], ["N", "8f", 0, 0.2646, 0.0789], ["N", "8f", 0, 0.4742, 0.6491]], "relaxed_in": "r²SCAN", "starting_structure": "a calculated one from the Alexandria database"}, "values": {"r²SCAN_gap_without_the_coupling_eV": 0.88, "r²SCAN_gap_with_the_coupling_eV": 0.88, "valence_top_at": "zone-boundary point k = (0, 1, 0)", "conduction_bottom_at": "zone-boundary point k = (0, 1, 0)", "valence_spin_splitting_meV": 0, "valence_spin_splitting_coefficient_α_eV_Å": 0, "conduction_spin_splitting_meV": 0, "conduction_spin_splitting_coefficient_α_eV_Å": 0}, "ground_state": {"method": "r²SCAN", "program": "dft", "energy_above_hull_meV_per_atom": 0, "magnetic_order": "none"}, "notes_on_the_results": {"notes": ["Without the coupling, neither edge is a threefold level that lies clear of the other bands, so no split-off energy is given.", "The remaining notes are on the crystal's structure and ground state.", "At its size, the gap in r²SCAN is typically 20 to 40% too narrow, by our tests, and can be under half the real one."]}, "run_times": {"this_property": ["r²SCAN+SOC single point with band energies (22 atoms, 54 k-points, with a search for the band edges over many further k-points): 70 s on 16 vCPUs (Intel Xeon)."]}}